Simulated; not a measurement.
{"formula": "La2Co2SnSi", "space_group": "P4mm", "property": "plasma frequency and Fermi velocity", "method": {"name": "r²SCAN", "program": "The DFT code and BoltzTraP2 26.3.1", "known_error": "In our tests on 28 metals, its plasma frequencies missed the measured ones by 13% in the median and were mostly too high, most of all in the magnets Fe and FeSn, at 1.7 and 2.6 times the measured."}, "notes": ["BoltzTraP2 interpolated the bands from 160 irreducible k-points. The sums over the Fermi surface are at 300 K, without spin–orbit coupling. The plasma frequency is Drude's, unscreened. All electrons are taken to have one mean free path λ, which isn't calculated. Correlations that make electrons heavier are left out.", "These are the figures of the magnetic order that is given, and can change much with that order.", "The remaining notes are on the crystal's structure and ground state.", "r²SCAN puts the magnetic metals Cr, Fe and Co too low in energy beside many of their compounds, so one that has been made can seem unstable, most of all where that element is among its competing phases.", "r²SCAN can give a metal moments that are too large, or that the real one lacks, and can choose the wrong order."], "caution": "The crystal's structure or ground state is in some doubt; see the notes after the results.", "structure": {"cell": {"a": 4.429, "c": 6.869}, "sites": [["La", "1a", 0, 0, 0], ["La", "1b", 0.5, 0.5, 0.3932], ["Co", "2c", 0.5, 0, 0.7202], ["Sn", "1a", 0, 0, 0.5084], ["Si", "1b", 0.5, 0.5, 0.8668]], "relaxed_in": "r²SCAN", "starting_structure": "a calculated one from the Open Quantum Materials Database"}, "values": {"plasma_frequency_eV": 2.54, "rms_fermi_velocity_1e5_m_per_s": 3.13, "resistivity_times_mean_free_path_1e-16_ohm_m2": 26.4, "lowest_plasma_frequency_eV": 1.42, "highest_plasma_frequency_eV": 2.94, "resistivity_times_mean_free_path_along_best_axis_1e-16_ohm_m2": 20.1, "resistivity_times_mean_free_path_along_worst_axis_1e-16_ohm_m2": 72.1, "spin_polarisation_of_current_percent": 21}, "ground_state": {"method": "r²SCAN", "program": "dft", "energy_above_hull_meV_per_atom": 133, "magnetic_order": "ferromagnetic", "kind_of_order_is_decided_in_this_method": false}, "notes_on_the_results": {"notes": ["The plasma frequency is 2.94 eV in the ab plane and 1.42 along c, with a root mean square of 2.54.", "The resistivity times λ is 20.1 × 10⁻¹⁶ Ω m² in the ab plane and 72.1 along c, with a harmonic mean of 26.4.", "The mean plasma frequency is 1.97 eV for the majority spin and 1.60 eV for the minority spin, which add in squares. In these sums the two spins have 0.20 and 0.36 states per eV and atom, with root-mean-square velocities of 4.08 and 2.45 × 10⁵ m/s. With one relaxation time, the current's spin polarisation is 21%, in favour of the majority spin.", "The remaining notes are on the crystal's structure and ground state.", "The magnetic order is undecided, since the lowest states are too close to rank with confidence."]}, "run_times": {"this_property": ["r²SCAN single point with band energies, 3 runs (6 atoms, 800 k-points, spin-polarised): from 17 s (bands at 72 k-points) to 29 s (bands at 320 k-points) on 16 vCPUs (AMD EPYC), summing to 67 s.", "BoltzTraP2, band interpolation and Boltzmann transport, 2 runs (6 atoms, 9 bands): 3 s (72 irreducible k-points) and 3 s (160 irreducible k-points) on 4 vCPUs (AMD EPYC).", "Together these used 18 vCPU-minutes."]}}